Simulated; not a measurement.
{"material": "amorphous Ta₃₄Hf₂₉Y₂₄Ti₁₃ oxide", "family": "amorphous high-κ oxides", "design": {"base": "Ta", "second": "Ti", "second_percent": 13, "third": "Y", "third_percent": 24, "fourth": "Hf", "fourth_percent": 29, "nitrogen": 0}, "nominal_atomic_percent": {"Hf": 9.51, "O": 67.21, "Ta": 11.15, "Ti": 4.26, "Y": 7.87}, "method": "One cell of this glass, which learned potentials quenched from the melt and DFT then relaxed. One cell's values scatter about the glass's. Springs kept the hot anions from pairing. So fast a quench leaves more disorder than a real glass has, and the composition may really crystallise or unmix. VASP then calculated the cells in r²SCAN+rVV10 at one k-point, without spin. A cell counts as relaxed if no force is over 0.15 eV/Å. A learned potential proposes how the ions follow a strain or a field, and directions in which it slides are pinned. That can leave one cell's modulus a fifth too high. The moduli are Voigt's averages, an upper bound. Neighbours are counted within 1.32 times the cation's usual distance to its three nearest anions, and their means are over the cations. The mean bond length averages each kind of bond's median. The formation energy is from the elements' crystals and molecules, whose runs had their own cutoff and k-meshes, with no correction. The electrons' responses are plain r²SCAN's. The spectrum is of independent electrons on a finer mesh, with the empty bands raised by HSE06's shift. Tauc's line is fitted where α is 30,000 to 200,000 per cm, and no gap is given where it ends well below the cells' lowest transitions. The index is at 633 nm, from ε∞ in a finite field, with that spectrum's dispersion.", "check_against_measurements": {"summary": "Against measurements on dense films and bulk glasses of oxides and oxynitrides, this method's mean error, and its root-mean-square error in a change, were: density 1% low and 5% (45 cases); Young's modulus 18% low and 21% (29 cases); index 1% high and 3% (34 cases); dielectric constant κ 3% low and 37% (76 cases); Tauc gap 13% low and 23% (31 cases, and 1 with no value). Over amorphous materials of all sorts, they were 1% high and 2% for 50 bond lengths, and 1% high and 13% for 53 coordination numbers. No formation energy or thermal conductivity was compared.", "properties": {"density": {"bar": "met", "least_change_taken_as_resolved": "12%"}, "Young's modulus": {"bar": "missed, with an error in a change of 21% (23% among films), against a bar of 11% and 64% for predicting no change", "least_change_taken_as_resolved": "26%"}, "refractive index": {"bar": "missed, with an error in a change of 4.1% among films, against a bar of 3.5% and 19% for predicting no change", "least_change_taken_as_resolved": "7%"}, "dielectric constant κ": {"bar": "missed, with an error in a change of 37% (45% among films), against a bar of 15% and 90% for predicting no change", "least_change_taken_as_resolved": "57%"}, "Tauc gap": {"bar": "missed, with an error in a change of 23%, against a bar of 9% and 39% for predicting no change", "least_change_taken_as_resolved": "26%"}, "mean bond length": {"bar": "missed, with an error in a change of 2.7% among films, against a bar of 2% and 22% for predicting no change", "least_change_taken_as_resolved": "4%"}, "mean coordination number": {"bar": "missed, with an error in a change of 13% (15% among films), against a bar of 10% and 69% for predicting no change", "least_change_taken_as_resolved": "17%"}}}, "atoms_in_the_cell": {"Hf": 10, "O": 70, "Ta": 12, "Ti": 4, "Y": 8}, "density_g_per_cm3": 7.561, "youngs_modulus_gpa": 113.292, "mean_coordination": 6.265, "mean_bond_length_angstrom": 2.106, "formation_energy_ev_per_atom": -3.471, "static_dielectric_constant": 21.171, "refractive_index": 2.126, "tauc_gap_ev": 4.441, "bulk_modulus_gpa": 95.437, "shear_modulus_gpa": 43.502, "electronic_dielectric_constant": 4.356, "hse06_gap_between_levels_at_gamma_ev": 4.31, "failures": [], "structure_from_the_learned_potential": {"cubic_cell_side_angstrom": 10.99, "positions_angstrom": {"Hf": [[2.738, 4.526, 10.413], [1.81, 1.251, 6.135], [9.93, 2.137, 4.015], [1.721, 0.981, 1.403], [3.999, 9.692, 6.813], [4.358, 10.907, 10.526], [3.865, 3.962, 5.112], [1.63, 10.281, 8.864], [2.649, 7.165, 5.071], [8.942, 6.526, 7.498]], "O": [[2.276, 0.06, 10.711], [8.707, 6.726, 2.458], [6.54, 8.58, 9.287], [5.791, 8.507, 6.693], [4.654, 4.38, 2.892], [3.295, 2.274, 3.703], [0.071, 2.2, 7.101], [9.539, 2.539, 9.124], [0.862, 8.47, 8.933], [9.178, 2.034, 0.857], [8.04, 8.711, 4.572], [6.722, 4.827, 1.371], [6.247, 2.146, 1.989], [4.562, 1.739, 9.706], [5.661, 0.083, 4.186], [9.246, 4.522, 0.069], [9.598, 6.594, 5.362], [4.537, 3.71, 7.243], [3.959, 0.707, 1.541], [1.453, 3.891, 8.936], [2.224, 3.215, 5.917], [6.652, 9.533, 2.362], [0.053, 10.633, 1.171], [9.112, 4.418, 7.459], [8.719, 0.569, 3.321], [2.723, 6.298, 9.429], [7.412, 10.893, 5.939], [3.117, 7.863, 7.12], [7.164, 2.924, 10.286], [6.832, 4.448, 8.506], [1.972, 10.284, 6.856], [3.917, 8.799, 4.864], [8.969, 3.674, 2.598], [8.694, 8.494, 7.117], [2.047, 10.434, 2.704], [8.567, 2.336, 5.454], [6.035, 7.015, 0.247], [8.504, 8.892, 0.321], [4.369, 5.914, 5.291], [8.365, 6.245, 9.417], [3.899, 0.701, 5.984], [3.643, 9.825, 8.937], [10.451, 9.106, 3.565], [10.124, 10.388, 6.153], [6.466, 10.729, 10.823], [0.449, 2.417, 2.457], [10.852, 0.299, 9.273], [4.718, 4.537, 9.912], [0.796, 8.047, 5.709], [7.046, 6.212, 6.851], [2.108, 7.867, 3.026], [2.076, 1.337, 8.314], [5.565, 2.766, 5.115], [5.587, 10.823, 7.588], [7.425, 5.209, 4.368], [3.056, 3.019, 0.921], [0.469, 1.159, 4.72], [10.336, 4.104, 4.661], [4.576, 9.203, 0.708], [1.974, 5.803, 6.499], [6.678, 2.098, 7.46], [1.022, 4.902, 0.504], [2.179, 5.475, 3.774], [5.268, 7.201, 2.884], [8.213, 10.762, 8.718], [0.639, 2.353, 10.989], [10.825, 5.298, 2.411], [10.914, 6.182, 7.98], [3.295, 5.888, 1.117], [0.458, 7.635, 1.194]], "Ta": [[1.689, 6.991, 8.07], [10.066, 8.739, 5.406], [5.441, 3.055, 8.729], [10.627, 3.607, 1.223], [6.551, 8.945, 0.475], [7.078, 9.574, 7.755], [1.631, 6.187, 2.119], [0.549, 2.195, 9.032], [4.334, 2.599, 2.258], [7.546, 3.171, 1.15], [7.451, 10.388, 3.947], [9.177, 5.501, 3.777]], "Ti": [[5.202, 5.939, 1.71], [0.661, 9.242, 2.26], [5.717, 1.08, 5.939], [8.513, 4.088, 9.303]], "Y": [[6.197, 7.143, 4.998], [4.197, 9.703, 2.854], [0.367, 4.386, 6.543], [5.932, 6.398, 9.054], [9.057, 1.103, 7.174], [7.21, 3.953, 6.207], [9.448, 6.864, 0.471], [9.175, 0.075, 10.759]]}}, "structure_relaxed_by_dft": {"cubic_cell_side_angstrom": 10.95, "positions_angstrom": {"Hf": [[2.729, 4.476, 10.383], [1.78, 1.209, 6.099], [9.885, 2.131, 3.972], [1.733, 1.011, 1.439], [3.974, 9.649, 6.812], [4.35, 10.877, 10.52], [3.786, 3.967, 5.094], [1.629, 10.232, 8.87], [2.648, 7.129, 5.065], [8.917, 6.494, 7.435]], "O": [[2.272, 0.086, 10.694], [8.715, 6.711, 2.404], [6.575, 8.563, 9.298], [5.717, 8.36, 6.866], [4.644, 4.366, 2.889], [3.223, 2.244, 3.704], [0.05, 2.164, 7.061], [9.498, 2.559, 9.083], [0.876, 8.406, 8.949], [9.165, 2.039, 0.852], [8.005, 8.678, 4.581], [6.712, 4.813, 1.379], [6.252, 2.127, 1.998], [4.531, 1.738, 9.66], [5.646, 0.084, 4.164], [9.203, 4.509, 0.065], [9.569, 6.584, 5.333], [4.513, 3.727, 7.188], [3.967, 0.701, 1.553], [1.449, 3.872, 8.892], [2.183, 3.171, 5.912], [6.645, 9.482, 2.346], [0.057, 10.63, 1.204], [9.053, 4.398, 7.394], [8.707, 0.555, 3.257], [2.775, 6.256, 9.398], [7.38, 10.835, 5.921], [3.085, 7.821, 7.096], [7.114, 2.918, 10.223], [6.787, 4.473, 8.45], [1.952, 10.212, 6.853], [4.003, 8.725, 4.879], [8.936, 3.685, 2.576], [8.671, 8.477, 7.111], [2.066, 10.39, 2.706], [8.487, 2.325, 5.388], [5.972, 6.968, 0.192], [8.494, 8.847, 0.332], [4.366, 5.899, 5.284], [8.351, 6.221, 9.354], [3.862, 0.675, 5.945], [3.643, 9.784, 8.924], [10.411, 9.102, 3.568], [10.098, 10.381, 6.171], [6.442, 10.691, 10.805], [0.458, 2.43, 2.451], [10.812, 0.288, 9.294], [4.703, 4.519, 9.872], [0.797, 8.013, 5.702], [7.032, 6.189, 6.785], [2.125, 7.832, 3.061], [2.057, 1.311, 8.276], [5.491, 2.752, 5.05], [5.565, 10.782, 7.532], [7.374, 5.225, 4.321], [3.068, 3.006, 0.944], [0.451, 1.13, 4.667], [10.28, 4.082, 4.64], [4.552, 9.146, 0.702], [1.972, 5.755, 6.467], [6.642, 2.106, 7.406], [1.01, 4.941, 0.475], [2.215, 5.416, 3.778], [5.263, 7.182, 2.846], [8.168, 10.741, 8.705], [0.677, 2.382, 0.003], [10.819, 5.278, 2.425], [10.874, 6.139, 7.958], [3.286, 5.849, 1.108], [0.499, 7.627, 1.206]], "Ta": [[1.69, 6.929, 8.06], [10.037, 8.733, 5.408], [5.413, 3.065, 8.694], [10.603, 3.621, 1.207], [6.527, 8.874, 0.447], [7.069, 9.554, 7.718], [1.648, 6.164, 2.124], [0.531, 2.174, 9.003], [4.338, 2.576, 2.302], [7.53, 3.154, 1.132], [7.437, 10.345, 3.903], [9.135, 5.495, 3.749]], "Ti": [[5.193, 5.91, 1.674], [0.664, 9.232, 2.26], [5.678, 1.078, 5.892], [8.454, 4.11, 9.246]], "Y": [[6.135, 7.16, 4.991], [4.197, 9.642, 2.85], [0.349, 4.34, 6.522], [5.827, 6.455, 8.893], [8.979, 1.151, 7.151], [7.136, 3.955, 6.136], [9.467, 6.849, 0.416], [9.119, 0.063, 10.755]]}}, "run_times": ["melt and quench on the learned potential PET-MAD-S 1.6 (with VASP's single points, to correct its pressure), 6 runs (97 to 104 atoms): 7,096 to 14,790 s each on 4 vCPUs (AMD EPYC).", "r²SCAN+rVV10 relaxation in VASP, 6 runs (97 to 104 atoms): 1,033 to 2,668 s each on 16 vCPUs (AMD EPYC).", "r²SCAN response to a field in VASP, 4 runs (97 to 104 atoms): 2,264 to 2,887 s each on 16 vCPUs (AMD EPYC).", "r²SCAN+rVV10 force constants in VASP, 4 runs (97 to 104 atoms): 624 to 2,436 s each on 16 vCPUs (AMD EPYC, Intel Xeon).", "r²SCAN+rVV10 elastic constants in VASP, 6 runs (97 to 104 atoms): 1,327 to 2,570 s each on 16 vCPUs (AMD EPYC, Intel Xeon).", "HSE06 levels in VASP, 4 runs (97 to 104 atoms): 295 to 676 s each on 16 vCPUs (AMD EPYC).", "r²SCAN optical spectrum in VASP, 4 runs (97 to 104 atoms): 547 to 1,564 s each on 16 vCPUs (AMD EPYC, Intel Xeon)."]}